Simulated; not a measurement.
{"formula": "Hf4NiIr", "space_group": "I422", "property": "orbital make-up of the electronic states", "method": {"name": "r²SCAN, with Löwdin's projections of the states", "program": "our DFT code", "known_error": "In our tests on 61 crystals, our DFT code and VASP agreed within 0.05 eV on a centre and 1 point on a share nine times in ten, but another choice of orbitals often changes a share by 10 to 60% of itself, and typically moves a centre by 0.1 eV, or by 0.3 for an early metal's d and 0.7 for a metal's p."}, "notes": ["Our DFT code projects the states on free atoms' orbitals, made orthogonal by Löwdin's method, and our own script averages over energy, so counts and shares are approximate.", "A shell's centre is the mean energy of the middle 80% of its filled states, over all its element's atoms, and its marks are the means around their 10% and 90% points. Its count includes its share of the bonds, so a formally empty shell has one too.", "Energies are from the Fermi level, and states are counted down to −12 eV, or −17 for Hf 5d. A shell may have gaps between its marks, so its centre is a mean and needn't be a level. Weight in a distant band can pull a mark far out, and the centre too.", "Densities of states are of both spins, and are converged to about 5%, except beside narrow peaks and in dips. Those at the Fermi level are averaged over about 0.1 eV, so beside a steep edge they take in its tail.", "The rest of the states lies in shells that aren't named, such as most elements' outer s, or in no orbital, as between the atoms. Most metals' empty p shells aren't projected on, so their neighbours' counts and shares take in part of that weight.", "These states are calculated without spin–orbit coupling, which would split Hf 5d and Ir 5d."], "caution": "The crystal's structure or ground state is in some doubt; see the notes after the results.", "values": {"filled_shells": {"Hf 5d": {"electrons_per_atom": 3.0, "centre_eV": -1.95, "lower_mark_eV": -4.6, "upper_mark_eV": -0.2}, "Ni 3d": {"electrons_per_atom": 8.8, "centre_eV": -2.34, "lower_mark_eV": -3.5, "upper_mark_eV": -1.4}, "Ir 5d": {"electrons_per_atom": 7.9, "centre_eV": -3.67, "lower_mark_eV": -4.7, "upper_mark_eV": -1.8}}, "states_at_the_fermi_level_per_eV_per_atom": 1.24, "mean_states_per_eV_per_atom_in_ranges_from_the_fermi_level": {"−1.5 to 0 eV": 0.9, "−0.3 to 0 eV": 1.25, "0 to 0.3 eV": 0.85, "0 to 1.5 eV": 0.91}, "shares_at_the_fermi_level_percent": {"Hf 5d": 73, "Ni 3d": 9, "Ir 5d": 7, "the rest": 11}, "states_at_the_fermi_level_per_eV_per_atom_of_its_element": {"Hf 5d": 1.36, "Ni 3d": 0.66, "Ir 5d": 0.5}}, "structure": {"cell": {"a": 6.424, "c": 5.456}, "sites": [["Hf", "8j", 0.3313, 0.8313, 0.25], ["Ni", "2a", 0, 0, 0], ["Ir", "2b", 0, 0, 0.5]], "relaxed_in": "r²SCAN", "starting_structure": "a calculated one, made by putting other elements into a structure from the Materials Project or the Crystallography Open Database and relaxing it with the learned potential PET-OMat"}, "ground_state": {"method": "r²SCAN", "program": "our DFT code", "energy_above_hull_meV_per_atom": 44, "magnetic_order": "ferromagnetic", "kind_of_order_is_decided_in_this_method": false}, "notes_on_the_results": {"notes": ["Within 1.5 eV of the Fermi level the density of states, per eV and atom and averaged over about 0.1 eV, is highest (1.31) at −0.40 eV. It stays above half of that from −0.97 to +1.48 eV. Within 1.5 eV of the Fermi level it is lowest (0.46) at −1.40 eV.", "The remaining notes are on the crystal's structure and ground state.", "The magnetic order is undecided, since the lowest states are too close to rank with confidence. DFT often gives a metal weak moments that the real one lacks, so this one's may not be real.", "The moments vanish in a run with spin–orbit coupling, so the magnetic order that is given may exist only without it."]}, "run_times": {"this_property": ["Our DFT code, r²SCAN single point with density of states, 2 runs (6 atoms, 16×16×16 k-mesh for the density of states, spin-polarised): 99 s (9×9×9 k-mesh) and 2.5 min (13×13×13 k-mesh) on 16 vCPUs (AMD EPYC)."]}}